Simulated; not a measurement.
{"formula": "Sc2Mg3Al3", "space_group": "P-6m2", "property": "plasma frequency and Fermi velocity", "method": {"name": "r²SCAN", "program": "The DFT code and BoltzTraP2 26.3.1", "known_error": "In our tests on 28 metals, its plasma frequencies missed the measured ones by 13% in the median and were mostly too high, most of all in the magnets Fe and FeSn, at 1.7 and 2.6 times the measured."}, "notes": ["BoltzTraP2 interpolated the bands from 672 irreducible k-points. The sums over the Fermi surface are at 300 K, without spin–orbit coupling. The plasma frequency is Drude's, unscreened. All electrons are taken to have one mean free path λ, which isn't calculated. Correlations that make electrons heavier are left out."], "structure": {"cell": {"a": 6.117, "c": 4.81}, "sites": [["Sc", "1a", 0, 0, 0], ["Sc", "1d", "1/3", "2/3", 0.5], ["Mg", "3j", 0.5035, 0.4965, 0], ["Al", "3k", 0.8343, 0.1657, 0.5]], "relaxed_in": "r²SCAN", "starting_structure": "a calculated one from the Open Quantum Materials Database"}, "values": {"plasma_frequency_eV": 3.96, "rms_fermi_velocity_1e5_m_per_s": 4.52, "resistivity_times_mean_free_path_1e-16_ohm_m2": 16.3, "lowest_plasma_frequency_eV": 3.85, "highest_plasma_frequency_eV": 4.17, "resistivity_times_mean_free_path_along_best_axis_1e-16_ohm_m2": 12.7, "resistivity_times_mean_free_path_along_worst_axis_1e-16_ohm_m2": 19.0}, "ground_state": {"method": "r²SCAN", "program": "dft", "energy_above_hull_meV_per_atom": 105, "magnetic_order": "none"}, "notes_on_the_results": {"notes": ["The plasma frequency is 3.85 eV in the ab plane and 4.17 along c, with a root mean square of 3.96. On their own k-mesh, these sums have 0.57 states per eV and atom at the Fermi level.", "The resistivity times λ is 19.0 × 10⁻¹⁶ Ω m² in the ab plane and 12.7 along c, with a harmonic mean of 16.3."]}, "run_times": {"this_property": ["r²SCAN single point with band energies, 2 runs (8 atoms, 392 k-points): 30 s (bands at 60 k-points) and 35 s (bands at 128 k-points) on 4 vCPUs (Intel Xeon).", "r²SCAN single point with band energies, 5 runs (8 atoms, 392 k-points): from 11 s (bands at 270 k-points) to 20 s (bands at 320 k-points) on 16 vCPUs (Intel Xeon), summing to 74 s.", "BoltzTraP2, band interpolation and Boltzmann transport, 4 runs (8 atoms, 5 bands): from 5 s (60 irreducible k-points) to 9 s (672 irreducible k-points) on 4 vCPUs, summing to 29 s.", "Together these used 26 vCPU-minutes."]}}